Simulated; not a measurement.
{"formula": "LuBiO3", "space_group": "C2/c", "property": "point defect", "of": {"defect": "Lu vacancy", "site": ["Lu", "4c", 0.25, 0.25, 0]}, "method": {"name": "r²SCAN supercell at one k-point, searched from several starting structures in PBEsol, corrected for its size, and set against HSE06's band edges", "program": "VASP 6.6.1, with our DFT code for the band edges and the permittivity, and pydefect 0.10.1 for the correction"}, "notes": ["The band edges are HSE06's, by our DFT code, 4.1 eV apart. Aligned by the mean electrostatic potential, HSE06's valence-band top lies 0.59 eV below r²SCAN's, and its conduction-band bottom 0.20 eV above r²SCAN's, whose gap is 3.32 eV with the supercell's settings. These values leave out spin–orbit coupling, which narrows the ground state's gap by 0.31 eV. Unless it is said below, a deep level stays put while those edges move, so its depth changes by that edge's shift.", "Only the nearest neighbours are listed, so longer bonds may be left out.", "The remaining notes are on the crystal's structure and ground state.", "With spin–orbit coupling a gap in r²SCAN is usually too narrow, so it needn't be nearer the real one than the gap without."], "caution": "Some of these results are doubtful; see the notes after them.", "structure": {"cell": {"a": 10.25, "b": 6.096, "c": 10.459, "beta": 108.45}, "sites": [["Lu", "4c", 0.25, 0.25, 0], ["Lu", "4e", 0, 0.2497, 0.25], ["Bi", "8f", 0.1362, 0.1689, 0.6347], ["O", "8f", 0.0774, 0.1713, 0.0792], ["O", "8f", 0.1489, 0.0356, 0.8274], ["O", "8f", 0.1673, 0.4593, 0.368]], "relaxed_in": "r²SCAN", "starting_structure": "a calculated one from the Alexandria database"}, "values": {"stable_charges": null, "transition_levels": null, "formation_energy_with_fermi_level_at_valence_band_top_eV": null, "formation_energy_with_fermi_level_in_mid_gap_eV": null}, "ground_state": {"method": "r²SCAN", "program": "our DFT code", "energy_above_hull_meV_per_atom": 31, "magnetic_order": "none"}, "notes_on_the_results": {"notes": ["Charges from +3 to −3 were calculated, in a supercell of 60 atoms whose images lie 10.3 Å apart. There, at one mean-value k-point, away from Γ, VASP relaxed 59 defect structures with PBEsol, and then, with r²SCAN, the best at each charge that the defect held. A relaxation stops, often at its first step in the second functional, once it is predicted to gain under 4 meV more in the first or 8 meV in the second, and that gain is counted. One that runs out of steps may have up to 50 meV left. The size correction (after Kumagai and Oba) uses a static permittivity of 14 to 41 by axis. Of two sites it is on the one that is lowest at a charge of −3, by 0.43 eV in PBEsol. Its other charges were started only there, and on another site its levels may differ.", "The defect's levels aren't settled, since at a charge of +3 and −1 the whole cell rearranged. Started from the same rearrangement, the perfect supercell gains nothing that matters in PBEsol, so the rearrangement is the defect's own, and reaches too far for this cell.", "The study goes on without counting those runs of the defect, so none of the numbers below is settled. As the Fermi level rises through the gap, the defect's charge goes from +2 to +1, then −3. (+2/+1) lies 0.32 eV above the valence-band top and 3.78 eV below the conduction-band bottom. (+1/−3) isn't settled: at a charge of −2, the search for a trapped hole found only one that has at most a quarter of its orbital on any one atom, and whose depth this method can't give. Such a carrier can still be a small polaron that one atom shares with its neighbours. By r²SCAN or r²SCAN+rVV10, with the self-interaction taken out, most that we examined had over two thirds of their orbital on seven atoms. Whatever that state's energy, the charges −1 and −3 cross 1.21 eV above the valence-band top and 2.89 eV below the conduction-band bottom. The charge of +1 may not be stable at all, since the state at a charge of −2 may lie lower.", "At a charge of −3, its 6 nearest O (at first 2.20 to 2.24 Å away) move about 0.15 Å outwards. At a charge of +1, one O atom nearby moves 1.5 Å, and then has 1 O at 1.42 Å. At a charge of +2, with one unpaired electron and 71% of the atoms' spin on three O, one O atom nearby moves 2.2 Å, into the empty site, and then has 2 O at 1.38 Å.", "Formation energy, not settled: 2.40 eV with the Fermi level in mid-gap (3.10 eV at the valence-band top and −3.75 eV at the conduction-band bottom), under the conditions of growth that favour the defect most, with a chemical potential, counted from the element at 0 K, of −8.00 eV for Lu, in equilibrium with O₂ gas at 1000 K and 1 bar and solid Lu₂O₃ from the Materials Project. Under the conditions that favour it least, it costs 1.56 eV more. Where the energy is below zero, the defect would form until it had moved the Fermi level. These energies put the crystal 31 meV per atom above its competing phases of other formulas, so it is taken as level with them, which narrows the chemical potentials' range or fixes them.", "At a charge of +1 the defect can capture an electron from the conduction-band bottom, which frees 2.75 eV. Its luminescence isn't settled, since its levels aren't, so these numbers are only for information. The atoms then move, by 3.2 amu^½ Å in mass-weighted distance, and give 0.88 eV to phonons, so the emission peaks at 1.87 eV. Of that relaxation, 0.26 eV is the correction for the cell's size, mostly for the ions' polarisation beyond it. The motion and its forces are only those within the cell. By the forces that set off that motion, the phonons' mean energy is 56 meV, and so the Huang–Rhys factor is 16. That makes the band 0.52 eV wide at half its height in the cold, and 0.59 eV at 300 K. The two states' parabolas cross 0.99 eV up, which is the classical barrier to capture without light. Any error in HSE06's gap passes into these energies. This capture is at the level (+1/0), 1.35 eV above the valence-band top and 2.75 eV below the conduction-band bottom. That isn't among the levels above, since the state at a charge of 0 misses being stable by 0.07 eV where it comes nearest. In that state, with one unpaired electron and 49% of the atoms' spin on three O, one O atom nearby moves 1.5 Å, and then has 1 O at 1.43 Å.", "At a charge of +3, +1 and −1 at least one starting structure didn't settle, or rearranged the whole cell, and is left out. At a charge of −1 or above, the vacancy's holes can bond the anions around it in many ways. So further starting structures brought those anions together, or moved one towards the empty site. The most promising new structures, if any, were also relaxed in r²SCAN, and count where it finds them clearly lower. A still lower one isn't ruled out.", "These further numbers aren't settled. States at a charge of +3 and −1 aren't counted, since the whole cell rearranged. A state at a charge of −2 isn't counted, since a carrier might trap itself more deeply. If they are counted, then by r²SCAN's own states, at +3, +2, +1, 0, −1, −2 and −3, (+3/+1) lies 0.83 eV above the valence-band top, (+1/−1) lies 1.04 eV above the valence-band top, the metastable (−2/−3) lies 1.23 eV above the valence-band top and (−1/−3) lies 1.53 eV above the valence-band top. At a charge of −2 the search for a trapped hole found one that is bound by 1.21 eV, but only 22% of it lies on its leading atom. The distortion that traps the hole costs 0.86 eV, so that its light would peak at 2.03 eV.", "The remaining notes are on the crystal's structure and ground state.", "The crystal's relaxation began in space group Cc with 20 atoms in the primitive cell, and ended within 0.03 Å of the higher symmetry of space group C2/c.", "Without spin–orbit coupling, a wide gap in r²SCAN of an oxide of Bi is typically within about 10% of the measured edge of absorption."], "on_the_method": {"known_error": "This sort of defect wasn't checked systematically, but donors' levels deeper than 0.1 eV were 0.4 eV from measured ones on average, and anion vacancies' 0.6 eV; formation energies were 0.5 eV off for Schottky and Frenkel pairs, nearly all in halides, and a like calculation of neutral oxygen vacancies was 0.8 eV off."}}, "run_times": {"this_property": ["Our DFT code, r²SCAN single point (20 atoms, 32 k-points): 19 s on 4 vCPUs (Intel Xeon).", "Our DFT code, r²SCAN single point (20 atoms, 120 k-points): 14 s on 16 vCPUs (AMD EPYC).", "Our DFT code, HSE06 single point with band energies (20 atoms, 18 k-points, bands at 4 k-points): 99 s on 16 vCPUs (AMD EPYC).", "Our DFT code, r²SCAN single point with band energies (20 atoms, 64 k-points, bands at 4 k-points): 33 s on 4 vCPUs (Intel Xeon).", "Our DFT code, r²SCAN DFPT Γ-point phonons, permittivity and Born charges with their ground state (20 atoms, 32 k-points, further k-points of its own for the field's response): 71 s on 16 vCPUs (AMD EPYC).", "Our DFT code, r²SCAN DFPT Γ-point phonons with their ground state (20 atoms, 108 k-points): 2.6 min on 16 vCPUs (AMD EPYC).", "pydefect, finite-size charge corrections, 74 runs: 2 to 4 s each on 4 vCPUs, summing to 2.7 min.", "Its runs, timed or not, include those on the perfect crystal, and any on an element, but not those behind its hull of competing phases."]}}